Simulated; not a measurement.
{"material": "amorphous SiO₂/largely crystalline HfO₂ with an oxide layer of 75% Nd and 25% Sr", "family": "dipole layers between amorphous silica and largely crystalline hafnia", "design": {"dopant": "Nd", "codopant": "Sr", "share": 25}, "added_cations_1e14_per_cm2": {"Nd": 5.44, "Sr": 1.81}, "method": "Learned potentials made this structure. NEP89 quenched the two films, and PET-MAD relaxed them, and then, with every mass set to 25 u, melted the middle of the stack at 5000 K, held it at 3200 K for 4.5 ps, cooled it to 1400 K in 9 ps and then to 100 K, and relaxed it. r²SCAN in our DFT code at 500 eV (PAW, Γ point, dipole correction) then relaxed it for up to 12 steps, towards 0.12 eV/Å. Atoms tagged 0 stayed where the potentials put them, and those tagged 2 moved as one body. The undoped stacks' and crystalline oxides' values were calculated beforehand in our DFT code, with the same PAW files. A threshold shift is the vacuum step of a blank, which is the same stack with a layer of HfO₂, less this stack's. The learned potential is poor for open 4f shells, so it melted La in place of Nd, and only the DFT relaxation tells the two apart. There Nd is trivalent, with its 4f electrons held in the core, so their levels are left out of the gap.", "check_against_measurements": "This method missed its check: for six elements, differences between mean shifts were 0.32 V off, where 0.25 was allowed and predicting no change gives 0.44. That supports a large change's direction, and not its size. The other quantities are unchecked. No measured shift was compared for Nd. Measured with Sr alone, in other stacks: the most negative of five caps of unknown dose (Kirsch et al., Applied Physics Letters, 2008), whose shifts were 0.25 to 0.6 V in size (Sivasubramani et al., VLSI Symposium 2007).", "limits": "There is no silicon channel, gate metal or fixed charge, and the layer was put at the interface by hand. The potentials have no explicit long-range electrostatics. PET-MAD's energies favour large dipoles more than r²SCAN's do, so it probably exaggerates differences between layers. The slab's free faces can set its gap. The melt's height is fixed by an assumed volume for each oxide, which the added thickness mostly repeats.", "note": "This is one small glass. Its step scatters from glass to glass by 0.6 to 1.2 V, depending on the layer, so only the mean of many is a prediction. A state's shares are as our DFT code divides it among the atoms, and another division would give other shares.", "caution": "Some of these results are doubtful; see the notes after them.", "zero_of_the_shifts": "The blank only adds HfO₂ to HfO₂, which should shift nothing, yet its vacuum step lies 0.26 ± 0.05 V from that of the stack with no layer, for an unknown cause. So the zero of these shifts is unsure by about that much, and those from the blank were mostly more negative than the measured ones.", "threshold_shift_of_all_cells_V": {"mean": -0.916, "standard_error": 0.079, "cells": 127, "mean_from_the_stack_with_no_layer": -0.652}, "r2SCAN": {"vacuum_step_hafnia_less_silica_eV": 1.133, "slab_gap_eV": 3.032, "highest_filled_state_shares": {"O": 0.96, "Si": 0.0, "Hf": 0.04, "Sr": 0.0, "Nd": 0.0}, "lowest_empty_state_shares": {"O": 0.68, "Si": 0.25, "Hf": 0.0, "Sr": 0.06, "Nd": 0.0}, "threshold_shift_V": -1.867, "largest_force_left_eV_per_angstrom": 1.587, "dopants": {"Nd": {"effective_coordination_number": 4.98, "oxygen_bond_angstrom": 2.362, "share_of_its_oxygens_on_Si": 0.29, "share_of_its_oxygens_on_Hf": 0.83}, "Sr": {"effective_coordination_number": 4.25, "oxygen_bond_angstrom": 2.54, "share_of_its_oxygens_on_Si": 0.89, "share_of_its_oxygens_on_Hf": 0.33}}, "Si_O_Si_bridges": 41, "oxygens_on_one_Si": 14, "O_O_bonds": 0}, "structure_from_the_learned_potentials": {"cell_angstrom": [10.5, 10.5, 30.0], "elements": "O O Si O O O O O O O Si O O O Si Si O O Si Si O O Si Si O O Si O Si Si O Si Si Si Si Si O Si Si O Si O Si O O O O O Si O O O O O O Si O O O O O O O Si O O Si O O O O O O Hf Hf Hf O O O Hf O O O O O Hf O O O Hf Hf Hf O O O Hf O O O O O Hf O O O O O O O Hf O O O O Hf O Hf O O Hf Hf O O O Hf O O O O O Hf O Hf Hf Hf Hf O Hf O O O Hf O Hf Sr Nd Nd Nd Nd O O O Sr O O O Nd O Nd O O O O", "tags": "1010001011010010111101101000001110001111111110101111000010000010000101112211222121112211111212222121121221212212111112122111222222211112111222211111111111111111111", "positions_angstrom": [[8.198, 8.812, 10.29], [10.096, 2.97, 6.402], [0.658, 10.232, 11.711], [10.276, 7.886, 8.525], [8.275, 9.634, 7.882], [0.673, 5.413, 7.644], [7.284, 2.583, 9.823], [6.567, 9.819, 5.737], [1.09, 6.26, 10.094], [1.054, 1.23, 12.268], [7.968, 6.648, 6.751], [4.994, 0.43, 14.086], [10.433, 0.871, 7.947], [6.603, 4.826, 8.743], [6.327, 0.759, 13.291], [10.237, 1.318, 6.392], [1.607, 7.186, 14.421], [10.299, 3.115, 13.698], [0.293, 2.682, 12.236], [1.955, 5.181, 10.954], [8.426, 7.992, 5.895], [3.676, 2.318, 11.373], [4.762, 3.163, 12.316], [3.906, 7.888, 8.301], [3.765, 7.984, 13.578], [9.047, 0.356, 5.768], [1.273, 0.52, 8.778], [5.052, 3.951, 6.922], [8.095, 9.594, 6.269], [8.754, 8.41, 8.834], [5.428, 4.3, 11.216], [2.253, 8.528, 13.76], [3.077, 2.785, 9.948], [2.573, 0.771, 6.238], [4.541, 2.48, 7.372], [5.128, 10.182, 6.402], [1.574, 9.093, 12.36], [9.265, 5.371, 16.719], [8.138, 9.292, 11.873], [7.763, 8.041, 12.811], [6.663, 4.113, 10.187], [2.109, 9.721, 14.848], [0.439, 3.347, 15.216], [2.812, 4.354, 9.812], [2.92, 5.825, 12.044], [2.347, 10.496, 7.673], [0.813, 1.848, 15.686], [4.578, 6.407, 8.152], [8.803, 3.259, 10.137], [1.074, 3.962, 11.617], [8.104, 4.594, 10.818], [9.581, 2.361, 11.188], [7.896, 7.128, 8.32], [5.435, 1.147, 7.084], [3.135, 2.264, 6.576], [9.962, 4.317, 7.364], [7.758, 0.733, 13.969], [4.354, 2.448, 8.979], [2.32, 7.533, 8.062], [6.473, 6.124, 6.394], [8.878, 5.3, 6.641], [1.109, 0.936, 5.557], [4.34, 8.517, 9.735], [0.96, 6.769, 8.538], [9.624, 3.639, 8.811], [4.681, 8.892, 7.287], [5.628, 5.337, 7.545], [1.848, 1.901, 9.427], [3.78, 10.468, 5.478], [9.588, 9.974, 12.086], [6.037, 2.177, 12.478], [0.88, 10.129, 10.071], [5.766, 5.708, 22.511], [7.021, 2.206, 24.093], [3.59, 3.221, 18.856], [6.289, 2.85, 20.471], [8.489, 5.71, 22.698], [5.767, 2.207, 22.51], [5.729, 0.457, 24.467], [9.839, 9.368, 19.958], [5.727, 7.463, 24.467], [7.747, 1.891, 19.534], [9.457, 8.888, 15.302], [3.304, 5.353, 19.088], [0.474, 3.959, 24.459], [9.605, 7.458, 22.986], [7.698, 9.661, 19.72], [2.44, 1.662, 19.652], [7.141, 4.593, 20.553], [7.953, 7.776, 14.846], [3.313, 10.427, 19.352], [7.023, 9.205, 24.093], [3.524, 5.823, 16.197], [3.241, 2.209, 22.707], [5.77, 9.203, 22.509], [9.604, 3.958, 22.985], [0.475, 0.458, 24.46], [9.541, 7.548, 20.808], [8.491, 9.207, 22.699], [4.474, 3.871, 20.845], [0.103, 6.288, 16.704], [4.353, 7.461, 22.997], [4.574, 10.448, 20.913], [8.171, 7.456, 24.516], [2.916, 3.958, 24.519], [0.661, 6.086, 19.336], [5.728, 3.961, 24.468], [7.167, 1.171, 16.76], [8.168, 3.958, 24.511], [1.766, 9.207, 24.092], [5.248, 6.0, 14.282], [0.474, 7.458, 24.46], [8.648, 5.244, 18.199], [6.966, 7.05, 20.228], [8.825, 5.751, 20.142], [3.97, 3.032, 16.876], [3.269, 5.765, 14.176], [0.517, 5.702, 22.503], [8.108, 5.957, 15.725], [1.767, 5.706, 24.091], [7.023, 5.708, 24.092], [4.312, 7.415, 20.694], [9.862, 0.53, 20.879], [3.113, 10.259, 17.314], [9.604, 0.459, 22.987], [3.239, 9.211, 22.707], [2.915, 0.459, 24.522], [3.24, 5.71, 22.705], [0.514, 2.206, 22.505], [8.17, 0.457, 24.514], [4.355, 0.459, 22.998], [5.061, 1.61, 19.097], [1.866, 5.393, 17.34], [6.01, 8.8, 20.473], [2.228, 7.066, 19.834], [4.356, 3.961, 22.996], [5.248, 9.423, 18.667], [6.698, 0.566, 18.495], [5.632, 3.988, 18.675], [0.516, 9.204, 22.505], [8.487, 2.207, 22.698], [1.768, 2.208, 24.091], [2.913, 7.458, 24.52], [5.434, 5.712, 19.831], [5.694, 0.193, 9.777], [4.617, 8.161, 16.649], [9.056, 0.703, 15.758], [0.926, 8.727, 16.668], [3.238, 1.317, 15.496], [1.605, 3.623, 18.18], [6.625, 8.694, 15.787], [9.988, 9.943, 18.057], [5.143, 7.189, 11.881], [1.714, 9.095, 19.8], [6.745, 10.226, 11.901], [9.683, 4.107, 20.862], [0.122, 2.421, 19.811], [9.665, 3.866, 16.136], [5.697, 4.711, 16.437], [1.651, 4.408, 15.268], [2.46, 7.423, 17.883], [4.014, 3.697, 13.61], [5.577, 6.499, 17.927]]}, "structure_after_r2SCAN": {"cell_angstrom": [10.5, 10.5, 30.0], "elements": "O O Si O O O O O O O Si O O O Si Si O O Si Si O O Si Si O O Si O Si Si O Si Si Si Si Si O Si Si O Si O Si O O O O O Si O O O O O O Si O O O O O O O Si O O Si O O O O O O Hf Hf Hf O O O Hf O O O O O Hf O O O Hf Hf Hf O O O Hf O O O O O Hf O O O O O O O Hf O O O O Hf O Hf O O Hf Hf O O O Hf O O O O O Hf O Hf Hf Hf Hf O Hf O O O Hf O Hf Sr Nd Nd Nd Nd O O O Sr O O O Nd O Nd O O O O", "tags": "1010001011010010111101101000001110001111111110101111000010000010000101112211222121112211111212222121121221212212111112122111222222211112111222211111111111111111111", "positions_angstrom": [[8.309, 8.826, 10.311], [10.096, 2.97, 6.402], [0.86, 10.353, 11.706], [10.276, 7.886, 8.525], [8.275, 9.634, 7.882], [0.673, 5.413, 7.644], [7.388, 2.579, 9.839], [6.567, 9.819, 5.737], [1.163, 6.292, 10.095], [1.136, 1.368, 12.248], [7.968, 6.648, 6.751], [5.694, 0.615, 14.522], [10.433, 0.871, 7.947], [6.603, 4.826, 8.743], [6.771, 0.884, 13.401], [10.237, 1.318, 6.392], [2.558, 7.556, 14.198], [10.601, 3.201, 13.85], [0.405, 2.829, 12.305], [2.078, 5.254, 10.957], [8.426, 7.992, 5.895], [3.656, 2.217, 11.315], [4.807, 2.978, 12.243], [3.906, 7.888, 8.301], [4.564, 8.769, 12.768], [9.047, 0.356, 5.768], [1.273, 0.52, 8.778], [5.052, 3.951, 6.922], [8.095, 9.594, 6.269], [8.754, 8.41, 8.834], [5.464, 4.127, 11.2], [3.09, 8.93, 13.474], [3.079, 2.782, 9.904], [2.573, 0.771, 6.238], [4.541, 2.48, 7.372], [5.128, 10.182, 6.402], [1.993, 9.407, 12.281], [9.898, 5.702, 16.657], [8.434, 9.237, 11.884], [8.369, 7.853, 12.696], [6.684, 4.038, 10.145], [2.974, 10.045, 14.677], [0.952, 3.553, 15.267], [2.856, 4.357, 9.816], [3.131, 5.856, 11.992], [2.347, 10.496, 7.673], [1.413, 2.076, 15.715], [4.578, 6.407, 8.152], [8.854, 3.326, 10.186], [1.145, 4.116, 11.684], [8.076, 4.663, 10.792], [9.654, 2.549, 11.306], [7.896, 7.128, 8.32], [5.435, 1.147, 7.084], [3.135, 2.264, 6.576], [9.962, 4.317, 7.364], [8.207, 1.366, 13.727], [4.354, 2.448, 8.979], [2.32, 7.533, 8.062], [6.473, 6.124, 6.394], [8.878, 5.3, 6.641], [1.109, 0.936, 5.557], [4.259, 8.45, 9.752], [0.96, 6.769, 8.538], [9.624, 3.639, 8.811], [4.681, 8.892, 7.287], [5.628, 5.337, 7.545], [1.83, 1.937, 9.378], [3.78, 10.468, 5.478], [9.84, 9.983, 12.094], [5.95, 1.843, 12.352], [0.963, 10.144, 10.067], [6.501, 6.264, 22.338], [7.755, 2.762, 23.919], [4.285, 3.773, 18.685], [6.982, 3.393, 20.303], [9.224, 6.266, 22.524], [6.501, 2.763, 22.337], [6.463, 1.013, 24.294], [10.501, 9.898, 19.734], [6.462, 8.019, 24.294], [8.44, 2.468, 19.331], [10.109, 9.264, 15.095], [4.022, 5.897, 18.898], [1.209, 4.515, 24.286], [10.34, 8.015, 22.812], [8.398, 10.195, 19.541], [3.154, 2.237, 19.538], [7.802, 5.13, 20.419], [8.766, 7.878, 14.678], [4.014, 11.01, 19.224], [7.758, 9.761, 23.919], [4.061, 6.322, 15.99], [3.976, 2.765, 22.533], [6.504, 9.76, 22.336], [10.338, 4.514, 22.811], [1.209, 1.014, 24.286], [10.246, 8.093, 20.631], [9.225, 9.764, 22.525], [5.177, 4.416, 20.64], [0.694, 6.684, 16.426], [5.088, 8.017, 22.824], [5.357, 11.031, 20.716], [8.905, 8.013, 24.342], [3.65, 4.515, 24.346], [1.46, 6.728, 19.074], [6.462, 4.517, 24.294], [7.898, 1.311, 16.566], [8.903, 4.515, 24.338], [2.5, 9.763, 23.919], [5.441, 5.825, 13.909], [1.208, 8.014, 24.286], [9.331, 5.809, 18.144], [7.64, 7.597, 20.048], [9.46, 6.302, 20.081], [4.628, 3.602, 16.674], [3.527, 5.724, 14.11], [1.252, 6.259, 22.33], [8.707, 6.092, 15.592], [2.502, 6.262, 23.918], [7.757, 6.265, 23.919], [5.003, 7.987, 20.51], [10.58, 1.052, 20.668], [3.735, 10.756, 17.204], [10.339, 1.015, 22.813], [3.973, 9.767, 22.533], [3.649, 1.015, 24.348], [3.974, 6.266, 22.532], [1.248, 2.762, 22.331], [8.905, 1.013, 24.341], [5.09, 1.015, 22.825], [5.734, 2.172, 18.869], [2.488, 5.955, 17.343], [6.708, 9.342, 20.316], [2.994, 7.727, 19.671], [5.09, 4.517, 22.822], [5.963, 9.978, 18.481], [7.39, 1.088, 18.371], [6.342, 4.557, 18.462], [1.25, 9.76, 22.331], [9.222, 2.764, 22.525], [2.502, 2.764, 23.918], [3.648, 8.015, 24.347], [6.117, 6.261, 19.627], [4.903, -0.057, 10.733], [5.222, 8.825, 16.534], [9.649, 1.006, 15.362], [1.642, 9.202, 16.446], [3.885, 1.778, 15.464], [2.261, 4.16, 18.075], [7.169, 8.594, 15.238], [10.74, 10.346, 17.822], [5.71, 6.926, 11.828], [2.48, 9.672, 19.676], [7.123, 10.146, 12.216], [10.413, 4.678, 20.696], [0.903, 2.945, 19.781], [10.308, 4.137, 16.275], [6.212, 5.362, 16.285], [2.124, 4.631, 15.101], [3.201, 8.03, 17.687], [4.113, 3.46, 13.567], [6.173, 7.12, 17.738]]}, "notes_on_the_results": {"known_limit": "Where our DFT code holds a lanthanide's 4f shell in the core, it uses pslibrary's PAW files with an added f projector. That projector was set by agreement with VASP, so a repeat in VASP isn't wholly independent. "}, "run_times": ["melt and quench of 2 cells with the learned potential PET-MAD, 64 runs (163 atoms): 2,033 to 6,012 s each on 4 vCPUs (AMD EPYC, Intel Xeon).", "r²SCAN relaxation in our DFT code, 127 runs (163 atoms): 137 to 803 s each on 16 vCPUs (AMD EPYC, Intel Xeon).", "HSE06 single point in our DFT code, 4 runs (163 atoms): 498 to 912 s each on 16 vCPUs (AMD EPYC, Intel Xeon)."]}